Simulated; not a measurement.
{"formula": "KNa2CuF8", "space_group": "P-1", "property": "relaxed structure and formation energy", "method": {"name": "r²SCAN", "program": "dft", "known_error": "On oxides and halides in our tests, it missed measured formation enthalpies by 0.07 eV per atom and volumes by 1% on average. Its competing phases and elements may have used any of our builds. Put on one zero, their energies agreed within 0.13 meV per atom in nine of ten, but about one magnetic run in fifty ended in another state."}, "notes": ["The hull is built from a list of measured and predicted phases of these elements, in the same method. Most of those were relaxed by a learned potential and then loosely by DFT, which in a few left the potential's cell as it was.", "In our tests the cohesive energies of 22 transition metals missed by 0.4 eV per atom on average, and a compound carries its elements' errors in proportion.", "A label such as F1 counts that element's sites, in the structure's order.", "The formation energy is relative to bcc K, bcc Na, fcc Cu and F₂ molecules.", "Our list of phases has no other structure of this formula, so none was compared.", "Its gap is called direct or indirect in the zone of the magnetic cell, which is twice as large as the crystal's primitive cell and folds its bands.", "r²SCAN can choose the wrong magnetic order, or give one to a crystal that really has none."], "caution": "Some of these results are doubtful; see the notes after them.", "structure": {"cell": {"a": 4.602, "b": 5.182, "c": 7.021, "alpha": 87.85, "beta": 70.61, "gamma": 82.38}, "sites": [["K", "1a", 0, 0, 0], ["Na", "2i", 0.3625, 0.4687, 0.3079], ["Cu", "1b", 0, 0, 0.5], ["F", "2i", 0.124, 0.2424, 0.613], ["F", "2i", 0.2132, 0.7284, 0.6087], ["F", "2i", 0.2866, 0.4923, 1.0006], ["F", "2i", 0.3322, 0.0053, 0.2721]], "relaxed_in": "r²SCAN", "before_relaxation": {"source": "a calculated one from the Alexandria database", "space_group": "P-1", "cell": {"a": 4.683, "b": 5.222, "c": 7.168, "alpha": 88.44, "beta": 71.71, "gamma": 84.15}, "sites": [["K", "1a", 0, 0, 0], ["Na", "2i", 0.363, 0.4752, 0.3054], ["Cu", "1b", 0, 0, 0.5], ["F", "2i", 0.1274, 0.2539, 0.6123], ["F", "2i", 0.2119, 0.7353, 0.609], ["F", "2i", 0.2897, 0.4871, 0.9965], ["F", "2i", 0.3258, 0.0082, 0.2727]]}}, "values": {"formation_energy_eV_per_atom": -2.102, "energy_above_hull_meV_per_atom": 46, "cohesive_energy_eV_per_atom": 3.26, "band_gap_eV": 0.47, "gap_is_direct": false, "least_direct_gap_eV": 0.57, "density_g_per_cm3": 3.19, "volume_Å3_per_atom": 13.05, "magnetic_order": "antiferromagnetic", "kind_of_order_is_decided_in_this_method": true, "net_moment_μB_per_formula_unit": 0.0, "dimensions_of_bonding": 3, "is_polar": false, "nearest_neighbours_Å": {"Cu–F": 1.76, "F–F": 1.97, "Na–F": 2.25, "K–F": 2.78}, "neighbours": {"K": "12 F at 2.78 to 3.03 Å [distorted KF₁₂ icosahedron]", "Na": "9 F (7 at 2.25 to 2.45 and 2 at 2.77 to 2.84 Å) [1 more F at 3.16 Å]", "Cu": "6 F (2 at 1.76, 2 at 1.81 and 2 at 1.89 Å) [CuF₆ octahedron]", "F1": "1 Cu at 1.76 Å, 2 Na at 2.40 and 2.43 Å and 1 K at 2.86 Å", "F2": "1 Cu at 1.89 Å, 3 Na (1 at 2.32, 1 at 2.40 and 1 at 2.84 Å) and 1 K at 2.94 Å", "F3": "1 F at 1.97 Å, 2 Na at 2.25 and 2.29 Å and 2 K at 2.78 and 3.02 Å", "F4": "1 Cu at 1.81 Å, 2 Na at 2.45 and 2.77 Å and 2 K at 2.82 and 3.03 Å"}, "shortest_distances_of_other_pairs_Å": {"Na–Cu": 3.12, "Na–Na": 3.38, "K–Cu": 3.51, "K–Na": 3.67}, "lowest_mixture_of_other_formulas": [{"formula": "Na3CuF6", "space_group": "P2_1/c", "share_of_atoms": 0.417, "formation_energy_eV_per_atom": -2.532, "structure_is_from": "the Materials Project"}, {"formula": "K2NaCuF6", "space_group": "Fm-3m", "share_of_atoms": 0.417, "formation_energy_eV_per_atom": -2.602, "structure_is_from": "the Materials Project"}, {"formula": "F2", "space_group": "C2/c", "share_of_atoms": 0.167, "formation_energy_eV_per_atom": -0.048, "structure_is_from": "the Materials Project"}], "energy_above_that_mixture_meV_per_atom": 46}, "notes_on_the_results": {"notes": ["DFT reaches this structure both by itself and after a learned potential has taken the relaxation's first steps. No distortion of lower symmetry was looked for, except any that an order of spins or orbitals brings, so the crystal may be unstable against one.", "Through its 9 F, Na shares faces with 1 Na and 2 Cu, edges with 2 Na, and corners with 4 Na and 1 Cu. Through its 6 F, Cu shares faces with 4 Na, and corners with 2 Na. That count leaves out K.", "Without a U, the gap in r²SCAN of a compound with moments on an open d shell can be several times too narrow."]}, "run_times": {"relaxation_and_ground_state": ["The learned potential PET-MAD, first guess at the structure, which DFT may not use (12 atoms): 16 s on 4 vCPUs (AMD EPYC).", "r²SCAN single point, 3 runs (12 atoms): from 13 s (120 k-points, light settings) to 25 s (72 k-points, spin-polarised) on 4 vCPUs (Intel Xeon), summing to 61 s.", "r²SCAN single point, 40 runs: from 4 s (12 atoms, 120 k-points, spin-polarised, light settings) to 55 s (24 atoms, 140 k-points, spin-polarised) on 16 vCPUs, summing to 12 min.", "r²SCAN relaxation, 8 runs (spin-polarised): from 9 s (24 atoms, 60 k-points, 2 steps) to 77 s (12 atoms, 280 k-points, 13 steps) on 16 vCPUs, summing to 4.5 min.", "r²SCAN single point with band energies, 2 runs (24 atoms, 140 k-points, spin-polarised): 30 s (bands at 261 k-points) and 45 s (bands at 44 k-points) on 16 vCPUs.", "Together these used 4.8 vCPU-hours."]}}